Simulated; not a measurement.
{"formula": "Sr5ZnIn2", "space_group": "Pbam", "property": "plasma frequency and Fermi velocity", "method": {"name": "r²SCAN", "program": "The DFT code and BoltzTraP2 26.3.1", "known_error": "In our tests on 28 metals, its plasma frequencies missed the measured ones by 13% in the median and were mostly too high, most of all in the magnets Fe and FeSn, at 1.7 and 2.6 times the measured."}, "notes": ["BoltzTraP2 interpolated the bands from 1140 irreducible k-points. The sums over the Fermi surface are at 300 K, without spin–orbit coupling. The plasma frequency is Drude's, unscreened. All electrons are taken to have one mean free path λ, which isn't calculated. Correlations that make electrons heavier are left out."], "caution": "Some of these results are doubtful; see the notes after them.", "values": {"plasma_frequency_eV": 1.03, "rms_fermi_velocity_1e5_m_per_s": 2.64, "resistivity_times_mean_free_path_1e-16_ohm_m2": 135, "lowest_plasma_frequency_eV": 0.8, "highest_plasma_frequency_eV": 1.17, "resistivity_times_mean_free_path_along_best_axis_1e-16_ohm_m2": 113, "resistivity_times_mean_free_path_along_worst_axis_1e-16_ohm_m2": 173}, "structure": {"cell": {"a": 7.375, "b": 13.797, "c": 5.717}, "sites": [["Sr", "2a", 0, 0, 0], ["Sr", "4g", 0.1384, 0.2826, 0], ["Sr", "4h", 0.1621, 0.6063, 0.5], ["Zn", "2c", 0, 0.5, 0], ["In", "4h", 0.1356, 0.8697, 0.5]], "relaxed_in": "r²SCAN", "starting_structure": "a calculated one from the Alexandria database"}, "ground_state": {"method": "r²SCAN", "program": "dft", "energy_above_hull_meV_per_atom": 48, "magnetic_order": "none"}, "notes_on_the_results": {"notes": ["The plasma frequency is 1.17 eV along a, 1.07 along b and 0.80 along c, with a root mean square of 1.03. On their own k-mesh, these sums have 0.21 states per eV and atom at the Fermi level.", "The resistivity times λ is 113 × 10⁻¹⁶ Ω m² along a, 130 along b and 173 along c, with a harmonic mean of 135.", "In this method it has few carriers, whose number rests on a slight overlap of the bands, so these figures are only rough."]}, "run_times": {"this_property": ["r²SCAN single point with band energies, 9 runs (16 atoms, 80 k-points): from 14 s (bands at 36 k-points) to 3.0 min (bands at 1,140 k-points) on 16 vCPUs (AMD EPYC), summing to 8.0 min.", "BoltzTraP2, band interpolation and Boltzmann transport, 5 runs (16 atoms): from 3 s (9 bands, 36 irreducible k-points) to 13 s (10 bands, 1,140 irreducible k-points) on 4 vCPUs, summing to 27 s.", "Together these used 2.2 vCPU-hours."]}}